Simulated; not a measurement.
{"material": "Cd₀.₄₃₇₅Mg₀.₅₆₂₅Se/In₀.₄₃₇₅Al₀.₅₆₂₅As on InP(110)", "family": "junctions between semiconductors of different families", "design": {"substrate": "InP", "face": "110", "first": "Cd0.4375Mg0.5625Se", "second": "In0.4375Al0.5625As"}, "junction": "Cd₀.₄₃₇₅Mg₀.₅₆₂₅Se/In₀.₄₃₇₅Al₀.₅₆₂₅As on InP(110)", "substrate": "InP", "face": "110", "method": "VASP. Each layer is strained to the substrate's lattice and relaxed in r²SCAN+rVV10. Its band edges are HSE06's, plus the shift that spin–orbit coupling gives the valence edge in r²SCAN. A superlattice of the two, relaxed in r²SCAN, lines them up. An alloy's conduction edge is the centre of its lowest unfolded valley. Its valence edge comes from the centre of its cell's three top levels, split again by the standard three-band formula, with its parents' calculated splitting under this strain and the cell's own strength of spin–orbit coupling.", "check_against_measurements": {"summary": "Against 14 measured junctions between families, the barrier for holes missed by 0.38 eV on average and by up to 0.75. Ten have germanium or its tin alloy as one side, six of them from one laboratory, and all ten steps came out too large in size. Only two join a III–V to a II–VI, and both came out about 0.2 eV too small. The other two, with silicon and copper chloride, came out 0.6 eV too small, and silicon-rich layers were left out of these rules after that was seen. Ten were measured on (001), where the offset depends on the interface's make-up, and all were calculated on (110). Barriers for electrons missed by 0.34 on average, their changes were no better than predicting none, and the gaps weren't scored.", "properties": {"barrier for holes": {"bar": "missed, with values 0.38 eV off on average against a bar of 0.34, though its error in a change is 0.17 where predicting no change has 0.49", "least_change_taken_as_resolved": "0.65 eV"}}, "failed": {"barrier for electrons": "an error in a change of 0.34 eV, against a bar of 0.17 and 0.33 for predicting no change"}}, "limits": "The atoms are at rest and the interfaces abrupt. Each layer is taken as coherent and uniform, whether or not it could be grown so. This method's gaps are mostly too small, by up to about 0.3 eV in cubic III–V compounds, 0.5 in cubic II–VI ones and 0.9 in ZnO, so it can close a narrow gap that is really open. Real interfaces between families mix and dope each other, which is left out. Against the centre of the top levels in cells of 256 atoms, in r²SCAN without spin–orbit coupling, an alloy's valence edge was mostly within 0.04 eV, but up to 0.12 too low in alloys of very unlike anions, whose highest, partly localised level lay up to 0.18 above it. The small cell also mixes the valleys, so the conduction edge can lie 0.3 eV above the cell's lowest level, and is then uncertain by about 0.1.", "definition": "A barrier is the step in energy that a carrier meets in passing from the first layer into the second, as the mean of the superlattice's two interfaces. For electrons it is the second layer's conduction edge less the first's, and for holes the first layer's valence edge less the second's.", "barriers_eV": {"HSE06": {"electrons": 0.136, "holes": -1.104}, "HSE06 with spin–orbit coupling": {"electrons": 0.136, "holes": -1.097}}, "alignment_as_calculated": "of type II, with electrons in the first layer and holes in the second, whose edges lie 1.36 eV apart, though its smaller barrier is near enough to zero for the method's error to change the type", "first_layer": {"material": "Cd0.4375Mg0.5625Se", "cell": "one special quasirandom structure of 32 atoms", "unstrained_a_by_Vegards_law_A": 6.013, "mean_strain_in_plane_percent": -2.13, "strain_along_growth_axis_percent": 2.13, "mean_tensile_stress_in_plane_GPa": -1.6, "mean_bond_lengths_A": {"Cd–Se": 2.633, "Mg–Se": 2.552}, "band_gap_eV": {"HSE06": 2.546, "HSE06 with spin–orbit coupling": 2.458}, "HSE06_valleys_above_conduction_edge_eV": {"Γ": [0.0], "X": [1.47, 1.47, 1.31], "Δ": [1.63, 1.63, 1.48], "L": [1.76, 1.76, 1.48, 1.49]}, "splitting_of_top_two_valence_bands_from_its_parents_under_this_strain_eV": 0.111, "small_cells_own_highest_level_above_the_valence_edge_eV": 0.035, "structure_before_relaxing": {"cell_A": [[8.323, 0.0, 0.0], [0.0, 11.77, 0.0], [0.0, 0.0, 8.614]], "symbols": ["Cd", "Se", "Cd", "Se", "Mg", "Se", "Mg", "Se", "Cd", "Se", "Cd", "Se", "Mg", "Se", "Cd", "Se", "Cd", "Se", "Mg", "Se", "Mg", "Se", "Mg", "Se", "Mg", "Se", "Cd", "Se", "Mg", "Se", "Mg", "Se"], "positions_A": [[0.0, 0.0, 1.077], [0.0, 1.471, 3.23], [2.081, 2.942, 3.23], [2.081, 4.414, 1.077], [0.0, 0.0, 5.384], [0.0, 1.471, 7.537], [2.081, 2.942, 7.537], [2.081, 4.414, 5.384], [0.0, 5.885, 1.077], [0.0, 7.356, 3.23], [2.081, 8.828, 3.23], [2.081, 10.299, 1.077], [0.0, 5.885, 5.384], [0.0, 7.356, 7.537], [2.081, 8.828, 7.537], [2.081, 10.299, 5.384], [4.161, 0.0, 1.077], [4.161, 1.471, 3.23], [6.242, 2.942, 3.23], [6.242, 4.414, 1.077], [4.161, 0.0, 5.384], [4.161, 1.471, 7.537], [6.242, 2.942, 7.537], [6.242, 4.414, 5.384], [4.161, 5.885, 1.077], [4.161, 7.356, 3.23], [6.242, 8.828, 3.23], [6.242, 10.299, 1.077], [4.161, 5.885, 5.384], [4.161, 7.356, 7.537], [6.242, 8.828, 7.537], [6.242, 10.299, 5.384]]}, "structure_after_relaxing": {"cell_A": [[8.323, 0.0, 0.0], [0.0, 11.77, 0.0], [0.0, 0.0, 8.685]], "symbols": ["Cd", "Se", "Cd", "Se", "Mg", "Se", "Mg", "Se", "Cd", "Se", "Cd", "Se", "Mg", "Se", "Cd", "Se", "Cd", "Se", "Mg", "Se", "Mg", "Se", "Mg", "Se", "Mg", "Se", "Cd", "Se", "Mg", "Se", "Mg", "Se"], "positions_A": [[-0.023, 0.081, 1.068], [-0.056, 1.461, 3.312], [2.091, 2.985, 3.277], [2.131, 4.375, 1.033], [-0.013, 0.035, 5.441], [-0.01, 1.515, 7.537], [2.083, 2.958, 7.587], [2.082, 4.428, 5.494], [-0.023, 5.887, 1.068], [-0.003, 7.267, 3.312], [2.092, 8.849, 3.28], [2.083, 10.283, 1.08], [-0.012, 5.86, 5.439], [-0.05, 7.318, 7.535], [2.101, 8.828, 7.573], [2.085, 10.369, 5.431], [4.187, 0.082, 1.064], [4.227, 1.449, 3.314], [6.242, 2.999, 3.261], [6.173, 4.33, 1.077], [4.177, 0.033, 5.441], [4.17, 1.507, 7.531], [6.239, 2.996, 7.574], [6.238, 4.385, 5.419], [4.164, 5.909, 1.084], [4.161, 7.227, 3.274], [6.229, 8.86, 3.294], [6.243, 10.215, 1.036], [4.169, 5.874, 5.446], [4.222, 7.271, 7.596], [6.234, 8.828, 7.579], [6.241, 10.315, 5.497]]}}, "second_layer": {"material": "In0.4375Al0.5625As", "cell": "one special quasirandom structure of 32 atoms", "unstrained_a_by_Vegards_law_A": 5.85, "mean_strain_in_plane_percent": 0.6, "strain_along_growth_axis_percent": -0.57, "mean_tensile_stress_in_plane_GPa": 1.0, "mean_bond_lengths_A": {"Al–As": 2.475, "In–As": 2.626}, "band_gap_eV": {"HSE06": 1.578, "HSE06 with spin–orbit coupling": 1.497}, "HSE06_valleys_above_conduction_edge_eV": {"Γ": [0.0], "X": [0.5, 0.5, 0.41], "Δ": [0.58, 0.58, 0.51], "L": [0.52, 0.52, 0.61, 0.61]}, "splitting_of_top_two_valence_bands_from_its_parents_under_this_strain_eV": 0.048, "small_cells_own_highest_level_above_the_valence_edge_eV": 0.023, "structure_before_relaxing": {"cell_A": [[8.323, 0.0, 0.0], [0.0, 11.77, 0.0], [0.0, 0.0, 8.244]], "symbols": ["In", "As", "In", "As", "Al", "As", "Al", "As", "In", "As", "In", "As", "Al", "As", "In", "As", "In", "As", "Al", "As", "Al", "As", "Al", "As", "Al", "As", "In", "As", "Al", "As", "Al", "As"], "positions_A": [[0.0, 0.0, 1.03], [0.0, 1.471, 3.091], [2.081, 2.942, 3.091], [2.081, 4.414, 1.03], [0.0, 0.0, 5.152], [0.0, 1.471, 7.213], [2.081, 2.942, 7.213], [2.081, 4.414, 5.152], [0.0, 5.885, 1.03], [0.0, 7.356, 3.091], [2.081, 8.828, 3.091], [2.081, 10.299, 1.03], [0.0, 5.885, 5.152], [0.0, 7.356, 7.213], [2.081, 8.828, 7.213], [2.081, 10.299, 5.152], [4.161, 0.0, 1.03], [4.161, 1.471, 3.091], [6.242, 2.942, 3.091], [6.242, 4.414, 1.03], [4.161, 0.0, 5.152], [4.161, 1.471, 7.213], [6.242, 2.942, 7.213], [6.242, 4.414, 5.152], [4.161, 5.885, 1.03], [4.161, 7.356, 3.091], [6.242, 8.828, 3.091], [6.242, 10.299, 1.03], [4.161, 5.885, 5.152], [4.161, 7.356, 7.213], [6.242, 8.828, 7.213], [6.242, 10.299, 5.152]]}, "structure_after_relaxing": {"cell_A": [[8.323, 0.0, 0.0], [0.0, 11.77, 0.0], [0.0, 0.0, 8.226]], "symbols": ["In", "As", "In", "As", "Al", "As", "Al", "As", "In", "As", "In", "As", "Al", "As", "In", "As", "In", "As", "Al", "As", "Al", "As", "Al", "As", "Al", "As", "In", "As", "Al", "As", "Al", "As"], "positions_A": [[-0.037, 0.048, 0.994], [-0.11, 1.503, 3.18], [2.095, 2.962, 3.134], [2.179, 4.393, 0.923], [-0.033, 0.059, 5.176], [-0.001, 1.614, 7.1], [2.095, 2.971, 7.151], [2.079, 4.527, 5.254], [-0.033, 5.824, 0.991], [0.002, 7.246, 3.191], [2.104, 8.795, 3.148], [2.081, 10.302, 1.032], [-0.032, 5.834, 5.174], [-0.107, 7.36, 7.084], [2.103, 8.794, 7.141], [2.087, 10.508, 5.146], [4.198, 0.047, 0.991], [4.272, 1.479, 3.189], [6.227, 2.958, 3.132], [6.143, 4.284, 1.028], [4.19, 0.048, 5.174], [4.161, 1.591, 7.085], [6.227, 2.964, 7.153], [6.241, 4.417, 5.143], [4.196, 5.82, 0.993], [4.163, 7.156, 3.091], [6.221, 8.794, 3.144], [6.241, 10.188, 0.926], [4.192, 5.832, 5.169], [4.274, 7.27, 7.183], [6.225, 8.798, 7.148], [6.23, 10.393, 5.256]]}}, "superlattice_before_relaxing": {"cell_A": [[8.323, 0.0, 0.0], [0.0, 11.77, 0.0], [0.0, 0.0, 33.822]], "symbols": ["Cd", "Se", "Cd", "Se", "Mg", "Se", "Mg", "Se", "Cd", "Se", "Cd", "Se", "Mg", "Se", "Cd", "Se", "Cd", "Se", "Mg", "Se", "Mg", "Se", "Mg", "Se", "Mg", "Se", "Cd", "Se", "Mg", "Se", "Mg", "Se", "Cd", "Se", "Cd", "Se", "Mg", "Se", "Mg", "Se", "Cd", "Se", "Cd", "Se", "Mg", "Se", "Cd", "Se", "Cd", "Se", "Mg", "Se", "Mg", "Se", "Mg", "Se", "Mg", "Se", "Cd", "Se", "Mg", "Se", "Mg", "Se", "In", "As", "In", "As", "Al", "As", "Al", "As", "In", "As", "In", "As", "Al", "As", "In", "As", "In", "As", "Al", "As", "Al", "As", "Al", "As", "Al", "As", "In", "As", "Al", "As", "Al", "As", "In", "As", "In", "As", "Al", "As", "Al", "As", "In", "As", "In", "As", "Al", "As", "In", "As", "In", "As", "Al", "As", "Al", "As", "Al", "As", "Al", "As", "In", "As", "Al", "As", "Al", "As"], "positions_A": [[8.3, 0.081, 1.068], [8.267, 1.461, 3.312], [2.091, 2.985, 3.277], [2.131, 4.375, 1.033], [8.31, 0.035, 5.441], [8.312, 1.515, 7.537], [2.083, 2.958, 7.587], [2.082, 4.428, 5.494], [8.3, 5.887, 1.068], [8.32, 7.267, 3.312], [2.092, 8.849, 3.28], [2.083, 10.283, 1.08], [8.31, 5.86, 5.439], [8.272, 7.318, 7.535], [2.101, 8.828, 7.573], [2.085, 10.369, 5.431], [4.187, 0.082, 1.064], [4.227, 1.449, 3.314], [6.242, 2.999, 3.261], [6.173, 4.33, 1.077], [4.177, 0.033, 5.441], [4.17, 1.507, 7.531], [6.239, 2.996, 7.574], [6.238, 4.385, 5.419], [4.164, 5.909, 1.084], [4.161, 7.227, 3.274], [6.229, 8.86, 3.294], [6.243, 10.215, 1.036], [4.169, 5.874, 5.446], [4.222, 7.271, 7.596], [6.234, 8.828, 7.579], [6.241, 10.315, 5.497], [8.3, 0.081, 9.752], [8.267, 1.461, 11.997], [2.091, 2.985, 11.962], [2.131, 4.375, 9.717], [8.31, 0.035, 14.126], [8.312, 1.515, 16.221], [2.083, 2.958, 16.272], [2.082, 4.428, 14.179], [8.3, 5.887, 9.752], [8.32, 7.267, 11.996], [2.092, 8.849, 11.965], [2.083, 10.283, 9.765], [8.31, 5.86, 14.124], [8.272, 7.318, 16.22], [2.101, 8.828, 16.258], [2.085, 10.369, 14.115], [4.187, 0.082, 9.748], [4.227, 1.449, 11.999], [6.242, 2.999, 11.945], [6.173, 4.33, 9.762], [4.177, 0.033, 14.125], [4.17, 1.507, 16.215], [6.239, 2.996, 16.259], [6.238, 4.385, 14.104], [4.164, 5.909, 9.769], [4.161, 7.227, 11.959], [6.229, 8.86, 11.979], [6.243, 10.215, 9.721], [4.169, 5.874, 14.13], [4.222, 7.271, 16.28], [6.234, 8.828, 16.264], [6.241, 10.315, 14.182], [8.286, 0.048, 18.363], [8.213, 1.503, 20.549], [2.095, 2.962, 20.504], [2.179, 4.393, 18.292], [8.289, 0.059, 22.545], [8.322, 1.614, 24.469], [2.095, 2.971, 24.52], [2.079, 4.527, 22.623], [8.29, 5.824, 18.36], [0.002, 7.246, 20.56], [2.104, 8.795, 20.517], [2.081, 10.302, 18.401], [8.291, 5.834, 22.543], [8.216, 7.36, 24.453], [2.103, 8.794, 24.511], [2.087, 10.508, 22.515], [4.198, 0.047, 18.36], [4.272, 1.479, 20.558], [6.227, 2.958, 20.501], [6.143, 4.284, 18.397], [4.19, 0.048, 22.543], [4.161, 1.591, 24.454], [6.227, 2.964, 24.522], [6.241, 4.417, 22.512], [4.196, 5.82, 18.362], [4.163, 7.156, 20.46], [6.221, 8.794, 20.513], [6.241, 10.188, 18.295], [4.192, 5.832, 22.539], [4.274, 7.27, 24.553], [6.225, 8.798, 24.517], [6.23, 10.393, 22.625], [8.286, 0.048, 26.589], [8.213, 1.503, 28.775], [2.095, 2.962, 28.73], [2.179, 4.393, 26.519], [8.289, 0.059, 30.771], [8.322, 1.614, 32.696], [2.095, 2.971, 32.747], [2.079, 4.527, 30.849], [8.29, 5.824, 26.587], [0.002, 7.246, 28.786], [2.104, 8.795, 28.743], [2.081, 10.302, 26.627], [8.291, 5.834, 30.769], [8.216, 7.36, 32.68], [2.103, 8.794, 32.737], [2.087, 10.508, 30.741], [4.198, 0.047, 26.586], [4.272, 1.479, 28.785], [6.227, 2.958, 28.727], [6.143, 4.284, 26.624], [4.19, 0.048, 30.769], [4.161, 1.591, 32.68], [6.227, 2.964, 32.748], [6.241, 4.417, 30.738], [4.196, 5.82, 26.589], [4.163, 7.156, 28.686], [6.221, 8.794, 28.739], [6.241, 10.188, 26.522], [4.192, 5.832, 30.765], [4.274, 7.27, 32.779], [6.225, 8.798, 32.743], [6.23, 10.393, 30.852]]}, "superlattice_after_relaxing": {"cell_A": [[8.323, 0.0, 0.0], [0.0, 11.77, 0.0], [0.0, 0.0, 33.822]], "symbols": ["Cd", "Se", "Cd", "Se", "Mg", "Se", "Mg", "Se", "Cd", "Se", "Cd", "Se", "Mg", "Se", "Cd", "Se", "Cd", "Se", "Mg", "Se", "Mg", "Se", "Mg", "Se", "Mg", "Se", "Cd", "Se", "Mg", "Se", "Mg", "Se", "Cd", "Se", "Cd", "Se", "Mg", "Se", "Mg", "Se", "Cd", "Se", "Cd", "Se", "Mg", "Se", "Cd", "Se", "Cd", "Se", "Mg", "Se", "Mg", "Se", "Mg", "Se", "Mg", "Se", "Cd", "Se", "Mg", "Se", "Mg", "Se", "In", "As", "In", "As", "Al", "As", "Al", "As", "In", "As", "In", "As", "Al", "As", "In", "As", "In", "As", "Al", "As", "Al", "As", "Al", "As", "Al", "As", "In", "As", "Al", "As", "Al", "As", "In", "As", "In", "As", "Al", "As", "Al", "As", "In", "As", "In", "As", "Al", "As", "In", "As", "In", "As", "Al", "As", "Al", "As", "Al", "As", "Al", "As", "In", "As", "Al", "As", "Al", "As"], "positions_A": [[8.309, 0.099, 0.95], [8.257, 1.339, 3.307], [2.085, 2.849, 3.266], [2.112, 4.298, 1.01], [8.3, -0.081, 5.428], [8.314, 1.407, 7.514], [2.084, 2.851, 7.55], [2.086, 4.326, 5.463], [8.287, 5.913, 0.954], [8.321, 7.133, 3.305], [2.092, 8.719, 3.285], [2.082, 10.244, 1.14], [8.306, 5.743, 5.429], [8.262, 7.207, 7.512], [2.097, 8.711, 7.551], [2.085, 10.264, 5.419], [4.173, 0.103, 0.955], [4.234, 1.338, 3.308], [6.244, 2.872, 3.244], [6.198, 4.226, 1.023], [4.182, -0.078, 5.422], [4.167, 1.398, 7.505], [6.235, 2.874, 7.544], [6.238, 4.27, 5.391], [4.184, 5.845, 1.003], [4.161, 7.084, 3.245], [6.229, 8.723, 3.246], [6.238, 10.156, 1.003], [4.179, 5.765, 5.434], [4.224, 7.152, 7.585], [6.227, 8.717, 7.538], [6.235, 10.192, 5.449], [8.299, -0.026, 9.735], [8.263, 1.346, 11.99], [2.09, 2.87, 11.918], [2.137, 4.261, 9.676], [8.308, -0.088, 14.114], [8.312, 1.449, 16.193], [2.097, 2.902, 16.233], [2.085, 4.33, 14.119], [8.298, 5.766, 9.724], [8.32, 7.15, 11.966], [2.099, 8.725, 11.928], [2.082, 10.173, 9.738], [8.311, 5.748, 14.09], [8.28, 7.208, 16.19], [2.094, 8.783, 16.295], [2.085, 10.243, 14.074], [4.186, -0.026, 9.725], [4.229, 1.336, 11.982], [6.24, 2.883, 11.93], [6.176, 4.197, 9.737], [4.175, -0.094, 14.094], [4.173, 1.415, 16.172], [6.225, 2.939, 16.263], [6.239, 4.28, 14.076], [4.177, 5.778, 9.754], [4.166, 7.094, 11.957], [6.226, 8.739, 11.922], [6.242, 10.105, 9.673], [4.175, 5.759, 14.145], [4.214, 7.129, 16.359], [6.234, 8.717, 16.219], [6.236, 10.188, 14.13], [8.277, 0.048, 18.483], [8.215, 1.627, 20.569], [2.097, 3.088, 20.527], [2.195, 4.446, 18.297], [8.291, 0.176, 22.566], [8.322, 1.73, 24.49], [2.095, 3.088, 24.554], [2.079, 4.642, 22.656], [8.307, 5.809, 18.484], [-0.0, 7.376, 20.576], [2.105, 8.92, 20.512], [2.082, 10.354, 18.34], [8.291, 5.952, 22.56], [8.214, 7.475, 24.474], [2.102, 8.908, 24.531], [2.085, 10.62, 22.528], [4.21, 0.045, 18.476], [4.269, 1.597, 20.581], [6.224, 3.085, 20.53], [6.128, 4.362, 18.437], [4.188, 0.162, 22.567], [4.161, 1.707, 24.476], [6.227, 3.08, 24.554], [6.241, 4.529, 22.549], [4.179, 5.845, 18.476], [4.164, 7.285, 20.488], [6.219, 8.927, 20.533], [6.244, 10.24, 18.278], [4.191, 5.949, 22.559], [4.275, 7.386, 24.569], [6.225, 8.915, 24.55], [6.231, 10.51, 22.659], [8.286, 0.161, 26.608], [8.214, 1.624, 28.789], [2.097, 3.083, 28.777], [2.179, 4.506, 26.556], [8.289, 0.184, 30.783], [8.323, 1.688, 32.72], [2.082, 3.025, 32.753], [2.083, 4.648, 30.911], [8.291, 5.941, 26.61], [0.004, 7.356, 28.814], [2.106, 8.911, 28.779], [2.081, 10.414, 26.655], [8.29, 5.953, 30.805], [8.207, 7.469, 32.716], [2.104, 8.855, 32.704], [2.085, 10.638, 30.781], [4.197, 0.161, 26.609], [4.273, 1.594, 28.808], [6.226, 3.077, 28.754], [6.143, 4.401, 26.652], [4.192, 0.176, 30.8], [4.157, 1.684, 32.722], [6.236, 3.011, 32.719], [6.239, 4.534, 30.77], [4.194, 5.935, 26.6], [4.162, 7.267, 28.69], [6.221, 8.905, 28.786], [6.241, 10.299, 26.562], [4.194, 5.967, 30.777], [4.283, 7.407, 32.754], [6.221, 8.896, 32.747], [6.236, 10.524, 30.893]]}, "run_times": ["r²SCAN+rVV10 relaxation of a strained layer in VASP, 2 runs (32 atoms): 858 to 2,751 s each on 16 vCPUs (AMD EPYC).", "r²SCAN and HSE06 levels of a strained layer in VASP, 2 runs (32 atoms): 1,116 to 1,408 s each on 16 vCPUs (AMD EPYC, Intel Xeon).", "r²SCAN levels of a strained layer, without and with spin–orbit coupling, in VASP, 2 runs (32 atoms): 507 to 1,055 s each on 16 vCPUs (AMD EPYC).", "r²SCAN relaxation of the superlattice in VASP, 2 runs (128 atoms): 2,122 to 4,351 s each on 60 vCPUs (AMD EPYC)."]}